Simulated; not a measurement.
{"formula": "Co2MnSn", "space_group": "Fm-3m", "property": "core-level shift in X-ray photoemission", "of": {"line": "Mn 2p", "reference": "ferromagnetic MnP, in space group 62"}, "method": {"name": "r²SCAN without spin–orbit coupling, with a core electron lifted to the Fermi level on one atom in a supercell of 32 atoms, and the valence electrons relaxed (ΔSCF). Our own script subtracts the reference crystal's result", "program": "VASP 6.6.1", "known_error": "Our only tests on magnets were ten lines of Fe, Co, Ni, NiO, Co₃Sn₂S₂, CuBi₂O₄ and VN (to which r²SCAN gives moments), of which divalent Cu's lay 1.5 eV below the measured one, and the others from 0.7 below to 0.4 above, while in ionic oxides without moments most lines were about 1 eV too high."}, "notes": ["A positive shift is a higher binding energy than the reference's. The initial-state part is from the level's depth in the ground state, and the screening part is positive where the hole is screened less well than in the reference. Satellites, vibrations and surfaces are left out.", "The level's depth is from the crystal's own cell, and the screening part from two runs of the supercell with the same settings, with the hole and without. There the hole's atom is a species of its own, and the others may have softer PAW files.", "The reference was calculated at its measured structure.", "The remaining notes are on the crystal's structure and ground state.", "A non-collinear magnetic order, of which none was calculated, may be lower.", "r²SCAN can give a metal moments that are too large, or that the real one lacks, and can choose the wrong order."], "values": {"binding_energy_from_the_fermi_level_eV": 638.36, "binding_energy_shift_eV": -0.34, "initial_state_part_eV": -0.99, "screening_part_eV": 0.66, "counted_from": "the Fermi level", "reference_counted_from": "the Fermi level"}, "structure": {"cell": {"a": 5.951}, "sites": [["Co", "8c", 0.25, 0.25, 0.25], ["Mn", "4a", 0, 0, 0], ["Sn", "4b", 0.5, 0.5, 0.5]], "relaxed_in": "r²SCAN", "starting_structure": "a measured one from the Crystallography Open Database"}, "ground_state": {"method": "r²SCAN", "program": "our DFT code", "energy_above_hull_meV_per_atom": 0, "magnetic_order": "ferromagnetic"}, "notes_on_the_results": {"notes": ["The spins were started in the crystal's ferromagnetic order. The calculated moment on Mn, if it is real, would split the line into a multiplet. That is left out, since the level is averaged over both spins, so a spectrum's tallest peak may lie elsewhere. The hole changes its atom's valence moment from 3.4 to 3.0 μB. A real line then has satellites, and this is the energy of its best screened part.", "In the reference, the hole changes its atom's moment from 1.9 to 0.3 μB, which is part of the screening there."]}, "run_times": {"this_property": ["VASP, r²SCAN ground state with its core levels, 2 runs (spin-polarised): 90 s (4 atoms, 16×16×16 k-mesh) and 4.5 min (8 atoms, 896 k-points) on 16 vCPUs.", "VASP, r²SCAN ΔSCF core-level binding energy from a ground state and a core-hole run, 2 runs (32 atoms, 4×4×4 k-mesh, spin-polarised): 8.5 to 39 min each on 16 vCPUs.", "Together these used 14 vCPU-hours.", "Its runs, timed or not, include those on its reference."]}}